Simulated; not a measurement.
{"step": "Mo(NH)Cl4* → Mo(HCl)NCl3*", "face": "β-Mo₂N(001)", "about": "Part of a network of reactions for the thermal atomic layer deposition of Mo2N on itself. The slab was cut from the crystal at rev-vdW-DF2's lattice (a = 4.244, c = 7.987 Å), and is 10.3 Å thick, with its lowest 67% of atoms held and Mo and N outermost. In rev-vdW-DF2 it had the lowest surface energy of 12 endings with the film's own formula, of 8 low-index faces that aren't polar, each in its smallest cell. In rev-vdW-DF2's tests of this slab with Cl, CO and an adatom, a finer k-mesh than the energies' moved an energy of adsorption by up to 0.03 eV (1.3%), a wider cell (where the site was the same) by 0.01 eV (0.4%), and more held layers by 0.01 eV (0.6%), where the percentages are of those energies' mean size. In rev-vdW-DF2 3.5% of the bulk crystal's phonon modes are imaginary, down to 125i cm⁻¹, so it may distort, though this slab didn't. By that functional's static energies this ending would take up more N wherever the film is stable, so a lone fragment here binds to a face that would probably be partly covered. Vibrations are taken on a rigid slab, so by the reduced mass the stretch of a bond to one of its N, other than H's, can be a quarter or more too low. The film is taken to be this form of the crystal, though it may grow in another, or be amorphous.", "method": "Plane-wave PAW DFT in our DFT code. rev-vdW-DF2 made the structures and vibrations, from starts that learned potentials proposed, and r²SCAN+rVV10, optB88-vdW and RPBE are single points on those structures. optB88-vdW is close kin to rev-vdW-DF2, so their agreement shows little, and RPBE has no dispersion, so it binds large fragments too weakly. A star marks what is adsorbed. Each fragment is alone in its cell on a clean face, where a film that grows is crowded and rough. Energies are electronic, with no zero-point energy unless they say so. The slab is Mo72N36, with its lowest 72 atoms held, in a cell of 1.08 nm² by 27.5 Å, with a dipole correction. Its k-mesh is 2×2 shifted for structures and 3×3 shifted for energies, which are extrapolated from a Gaussian smearing of 0.2 eV. Each energy had a search for lower electronic states. rev-vdW-DF2's also tested for a magnet, and the other methods have spin only where it found one. Wavenumbers are with the slab held still, so by the reduced mass the stretch of a bond to one of its atoms is too low, by up to about half where that atom is much the lighter. Reactants and products are each at their lowest found, and apart, from runs that aren't among those timed here. Atoms count as bonded within 1.22 times the sum of their covalent radii plus 0.1 Å, and hollows of different stacking aren't told apart.", "search": "The learned potential PET-MAD began 18 scans and 40 guesses with the bonds half made, and refined the lowest, which it also tried at 24 other places. Another learned potential climbed from 32 copies of the lowest tops. DFT tried 2 of the lowest paths, and a lower one may exist. Moves between sites and conformers are taken to be faster than the step. One calculator jumped between all these structures, which is the likely cause of any warning on its trajectory's energy.", "known_errors": ["Against 15 barriers of small molecules on Ru, Rh, Ir and NiAl, derived from measurements (three are those of functionals that match molecular beams, one of them RPBE), the mean absolute error was 0.41 eV (46% of the mean size) in rev-vdW-DF2, 0.50 (55%) in r²SCAN+rVV10, 0.35 (39%) in optB88-vdW and 0.16 (18%) in RPBE. On average rev-vdW-DF2 put the 7 from the gas 0.56 eV (77%) too low, the 5 splittings on the surface 0.29 eV (31%) too low and the 3 recombinations 0.28 eV (22%) too high. In rev-vdW-DF2, 29 differences between them of over 0.2 eV (0.87 on average) were 58% off, and 86% had the right sign. So rev-vdW-DF2 missed our pass mark (0.2 eV and 25%, with differences under 50% off and 85% right in sign). RPBE met it. Trends between faces are barely tested. No measured case had a halogen, a precursor or a large ligand, or was on Mo or a silicide.", "In all 26 whole reactions that were checked against tabulated enthalpies (of metal halides, carbonyls and RuO₄), all four methods put the way from the gaseous precursor to the film too far uphill, by a mean 1.6 to 1.9 eV a molecule (47% to 57% of the mean size). Their spread doesn't show this error, and how it's shared among the steps is unknown.", "A random 162 steps were searched again on PET-MAD alone, about three times as hard and from another seed. In rev-vdW-DF2 its top was over 0.1 eV lower (about 14% of a typical barrier) in 24, and that much higher in 11. Only 10 of the lower ones were converged saddles that lead to the products, and those were at most 0.5 eV lower.", "As a test of the program alone, VASP made r²SCAN+rVV10 single points on the same structures for 1099 steps of smaller fragments without spin. Its barriers differed from our DFT code's by a mean 0.004 eV (0.6% of their mean size), and by at most 0.03."], "outcome": "In DFT a rough band between a minimum of the reactants and one of the products showed no saddle above both, so the top is the highest minimum on it.", "top_above_the_reactants_eV": {"rev-vdW-DF2": 1.26, "r²SCAN+rVV10": 1.3, "optB88-vdW": 1.26, "RPBE": 1.13, "range": "0.17 eV, 14% of their mean size (0.04 eV without RPBE)"}, "rates": {"about": "By transition-state theory, at kT/h over the highest in free energy of the top and the two sides, with no tunnelling, diffusion or count of equivalent paths. Where two fragments meet, a constant is per site, and is to be multiplied by both coverages. The adsorbate's atoms vibrate harmonically on a rigid slab, with imaginary modes and those under 50 cm⁻¹ raised to that, which understates the entropy of what is loosely bound.", "°C": [200, 300, 400], "forward": {"rev-vdW-DF2_zero_point_change_to_the_top_eV": -0.11, "rev-vdW-DF2_prefactor_over_the_top_at_300_°C_per_s": "2.0e+14", "log10_rate_constant_per_s": {"rev-vdW-DF2": [-1.4, 1.6, 3.6], "r²SCAN+rVV10": [-2.1, 1.0, 3.2], "optB88-vdW": [-1.0, 1.9, 3.9], "RPBE": [0.7, 3.3, 5.1], "range": [2.8, 2.3, 1.9], "range_without_RPBE": [1.1, 0.9, 0.7]}}}, "in_rev-vdW-DF2": {"apart": {"Mo(NH)Cl4*": "Mo to 4 Mo; Cl to 1 Mo (×3); N to 1 Mo", "Mo(HCl)NCl3*": "Mo to 4 Mo; Cl to 1 Mo (×3); N to 1 Mo"}, "along_the_path": {"before": {"eV_against_the_top_on_the_structures_mesh": -1.26, "parting_N6–H7_Å": 1.03, "forming_Cl3–H7_Å": 2.9, "bonded": "Mo to 4 Mo; Cl to 1 Mo (×3); N to 1 Mo"}, "top": {"eV_against_the_top_on_the_structures_mesh": 0.0, "parting_N6–H7_Å": 2.16, "forming_Cl3–H7_Å": 1.31, "bonded": "Mo to 4 Mo; Cl to 1 Mo (×3); N to 1 Mo"}, "after": {"eV_against_the_top_on_the_structures_mesh": 0.0, "parting_N6–H7_Å": 2.16, "forming_Cl3–H7_Å": 1.31, "bonded": "Mo to 4 Mo; Cl to 1 Mo (×3); N to 1 Mo"}}, "at_the_top": {"bonds_to_the_slab_Å": {"Mo1–Mo(s)": [2.77, 2.88, 2.88, 3.06], "Cl2–Mo(s)": [2.45], "Cl4–Mo(s)": [2.48], "Cl5–Mo(s)": [2.45], "N6–Mo(s)": [2.01]}, "own_bonds_Å": {"Mo1–Cl2": 2.46, "Mo1–Cl3": 2.86, "Mo1–Cl4": 2.63, "Mo1–Cl5": 2.46, "Mo1–N6": 1.77, "Cl3–H7": 1.31}, "bader_charge_e": -1.4, "bader_charges_e": {"Mo1": 1.27, "Cl2": -0.56, "Cl3": -0.3, "Cl4": -0.61, "Cl5": -0.55, "N6": -0.99, "H7": 0.34}, "work_function_eV": {"clean": 4.15, "with_it": 4.47}, "d_band_centre_of_the_bonded_atoms_when_clean_eV": -0.3, "largest_move_of_a_slab_atom_Å": 0.14, "wavenumbers_cm-1": "12 58 85 91 98 108 147 148 160 186 221 231 249 277 280 298 306 345 480 773 2571", "structure_Å": "Mo1 0.00 0.00 1.81; Cl2 1.56 -1.86 2.20; Cl3 0.36 0.36 4.62; Cl4 -1.84 -1.82 2.22; Cl5 -1.85 1.57 2.20; N6 1.25 1.25 1.80; H7 1.16 1.16 3.96; Mo(s) 1.35 1.34 -0.21; Mo(s) -1.62 -1.61 -0.23; Mo(s) 1.31 -1.58 -0.21; Mo(s) -1.57 1.32 -0.21"}}, "notes": ["In rev-vdW-DF2, r²SCAN+rVV10, optB88-vdW, RPBE the top lies below the reactants or the products, so the barrier is only the rise to the higher of those."], "run_times": ["a search for a fragment's poses with the learned potential PET-MAD (115 atoms): 762 s on 16 vCPUs (AMD EPYC).", "a search for a step's saddles with the learned potential PET-MAD (115 atoms): 4,951 s on 16 vCPUs (Intel Xeon).", "rev-vdW-DF2 search for a saddle and its ends in our DFT code, with the learned potential PET-MAD choosing the steps (115 atoms): 2,602 s on 16 vCPUs (Intel Xeon).", "rev-vdW-DF2 relaxation of a slab in our DFT code (108 atoms): 56 s on 16 vCPUs (AMD EPYC).", "rev-vdW-DF2 single point on a slab in our DFT code, with a search for lower electronic states, 3 runs (108 to 115 atoms): 31 to 1,487 s each on 16 vCPUs (AMD EPYC, Intel Xeon).", "r²SCAN+rVV10 single point on a slab in our DFT code, with a search for lower electronic states, 2 runs (108 to 115 atoms): 227 to 696 s each on 16 vCPUs (AMD EPYC, Intel Xeon).", "optB88-vdW single point on a slab in our DFT code, with a search for lower electronic states, 2 runs (108 to 115 atoms): 95 to 150 s each on 16 vCPUs (Intel Xeon).", "RPBE single point on a slab in our DFT code, with a search for lower electronic states, 2 runs (108 to 115 atoms): 122 to 134 s each on 16 vCPUs (Intel Xeon).", "searches for saddles and their ends with a learned potential, and not DFT (115 atoms): 37 s on one shared H100.", "rev-vdW-DF2 force constants of an adsorbate by finite differences in our DFT code, 2 runs (115 atoms): 326 to 435 s each on 16 vCPUs (AMD EPYC)."]}